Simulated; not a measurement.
{"material": "amorphous SiO₂/largely crystalline HfO₂ with an oxide layer of 75% Tl and 25% Lu", "family": "dipole layers between amorphous silica and largely crystalline hafnia", "design": {"dopant": "Tl", "codopant": "Lu", "share": 25}, "added_cations_1e14_per_cm2": {"Lu": 1.81, "Tl": 5.44}, "method": "Learned potentials made this structure. NEP89 quenched the two films, and PET-MAD relaxed them, and then, with every mass set to 25 u, melted the middle of the stack at 5000 K, held it at 3200 K for 4.5 ps, cooled it to 1400 K in 9 ps and then to 100 K, and relaxed it. r²SCAN at 500 eV (PAW, Γ point, dipole correction) then relaxed it for up to 12 steps, towards 0.12 eV/Å. Atoms tagged 0 stayed where the potentials put them, and those tagged 2 moved as one body. The undoped stacks' and crystalline oxides' values were calculated beforehand in the DFT code, with the same PAW files. A threshold shift is the vacuum step of a blank, which is the same stack with a layer of HfO₂, less this stack's.", "check_against_measurements": "This method missed its check: for six elements, differences between mean shifts were 0.32 V off, where 0.25 was allowed and predicting no change gives 0.44. That supports a large change's direction, and not its size. The other quantities are unchecked. No measured shift was compared for Lu. No measured shift was compared for Tl.", "limits": "There is no silicon channel, gate metal or fixed charge, and the layer was put at the interface by hand. The potentials have no explicit long-range electrostatics. PET-MAD's energies favour large dipoles more than r²SCAN's do, so it probably exaggerates differences between layers. The slab's free faces can set its gap. The melt's height is fixed by an assumed volume for each oxide, which the added thickness mostly repeats.", "note": "This is one small glass. Its step scatters from glass to glass by 0.6 to 1.2 V, depending on the layer, so only the mean of many is a prediction. A state's shares are as the DFT code divides it among the atoms, and another division would give other shares.", "zero_of_the_shifts": "The blank only adds HfO₂ to HfO₂, which should shift nothing, yet its vacuum step lies 0.26 ± 0.05 V from that of the stack with no layer, for an unknown cause. So the zero of these shifts is unsure by about that much, and those from the blank were mostly more negative than the measured ones.", "threshold_shift_of_all_cells_V": {"mean": -0.872, "standard_error": 0.071, "cells": 125, "mean_from_the_stack_with_no_layer": -0.607}, "r2SCAN": {"vacuum_step_hafnia_less_silica_eV": -0.795, "slab_gap_eV": 3.548, "highest_filled_state_shares": {"O": 0.61, "Si": 0.01, "Hf": 0.03, "Tl": 0.35, "Lu": 0.0}, "lowest_empty_state_shares": {"O": 0.39, "Si": 0.02, "Hf": 0.11, "Tl": 0.47, "Lu": 0.02}, "threshold_shift_V": -0.575, "largest_force_left_eV_per_angstrom": 0.613, "dopants": {"Lu": {"effective_coordination_number": 4.86, "oxygen_bond_angstrom": 2.181, "share_of_its_oxygens_on_Si": 0.6, "share_of_its_oxygens_on_Hf": 0.5}, "Tl": {"effective_coordination_number": 3.81, "oxygen_bond_angstrom": 2.644, "share_of_its_oxygens_on_Si": 0.45, "share_of_its_oxygens_on_Hf": 0.68}}, "Si_O_Si_bridges": 44, "oxygens_on_one_Si": 8, "O_O_bonds": 0}, "structure_from_the_learned_potentials": {"cell_angstrom": [10.5, 10.5, 29.0], "elements": "O O Si O O O O Si Si O O Si O O O Si O O Si Si Si O O Si O O O Si O O Si Si O O O O O Si Si O O O Si Si O O Si O O Si O O O O O O O O O Si O Si Si O O O O Si Si O O Si Hf O O O Hf Hf O O O Hf O Hf O Hf Hf O O Hf Hf O O O O Hf O O O O Hf Hf O Hf Hf O O O O O O O O O Hf Hf Hf Hf O O O O O Hf O O Hf O O O O Hf O O O Hf Hf O O O Hf O O O Tl O Lu Tl O O Tl O Lu O Tl Tl Tl O", "tags": "10001011101011000110110111110011001110110101000100010101111001010000100011221212111121222222212221121212211211221112122212211111111212221122122111111111111111", "positions_angstrom": [[9.58, 1.953, 11.088], [0.514, 7.755, 8.019], [7.578, 5.099, 6.058], [5.448, 2.96, 7.412], [9.944, 9.948, 10.907], [6.96, 9.418, 5.84], [8.354, 4.343, 11.404], [9.542, 3.279, 11.984], [2.712, 0.497, 9.504], [1.35, 4.02, 5.473], [0.942, 5.224, 13.931], [0.034, 3.964, 6.458], [1.283, 1.173, 9.89], [6.345, 7.409, 13.911], [3.249, 5.728, 5.703], [6.077, 6.374, 8.311], [7.47, 6.648, 5.484], [9.772, 6.177, 9.691], [10.207, 0.856, 10.107], [3.808, 7.034, 6.468], [5.008, 4.96, 10.758], [5.668, 4.606, 12.229], [5.039, 7.69, 5.639], [8.39, 9.506, 11.085], [1.472, 6.991, 12.074], [0.19, 7.72, 14.348], [7.899, 8.711, 9.729], [4.853, 3.828, 13.501], [6.71, 7.757, 7.744], [0.316, 5.029, 7.649], [6.752, 9.881, 9.437], [4.366, 9.243, 11.032], [4.504, 6.445, 7.842], [2.979, 3.756, 7.544], [7.342, 0.267, 10.707], [3.378, 0.044, 10.922], [0.226, 4.293, 11.373], [4.164, 3.02, 8.369], [9.56, 5.439, 11.094], [7.946, 8.931, 12.499], [4.05, 3.232, 5.221], [1.91, 6.188, 9.522], [5.555, 2.891, 5.805], [0.412, 6.563, 13.246], [9.461, 0.794, 8.652], [3.743, 1.508, 8.777], [9.966, 0.881, 7.122], [5.291, 9.28, 9.709], [0.534, 10.145, 6.809], [2.902, 4.169, 5.953], [2.411, 9.718, 8.549], [5.955, 6.017, 9.91], [6.595, 4.036, 5.293], [3.855, 4.714, 14.438], [0.008, 2.388, 6.845], [6.618, 10.057, 14.498], [6.092, 3.747, 14.601], [3.587, 5.5, 11.312], [3.423, 7.984, 10.804], [0.559, 6.25, 8.66], [9.084, 4.483, 5.892], [6.527, 8.912, 13.399], [1.488, 8.949, 7.463], [4.641, 3.751, 9.742], [8.576, 0.774, 6.312], [6.12, 1.372, 5.63], [6.996, 5.216, 7.593], [7.029, 0.372, 6.566], [2.549, 6.656, 10.939], [2.605, 8.134, 6.577], [6.599, 0.377, 8.191], [6.583, 7.89, 6.12], [1.811, 2.092, 17.938], [2.901, 9.263, 20.208], [6.558, 5.612, 23.771], [1.639, 0.364, 21.965], [4.44, 3.55, 19.634], [2.75, 9.111, 22.247], [0.082, 9.011, 19.697], [9.416, 3.862, 21.767], [5.836, 6.573, 19.074], [1.992, 5.484, 18.32], [8.282, 0.196, 17.759], [9.57, 3.986, 19.586], [4.115, 2.114, 23.736], [1.597, 9.352, 18.478], [0.163, 0.36, 23.352], [4.169, 0.364, 21.771], [9.364, 2.113, 23.727], [2.753, 2.113, 22.256], [8.0, 5.611, 22.244], [9.362, 5.616, 23.723], [6.559, 9.107, 23.772], [8.671, 2.16, 20.059], [1.306, 2.112, 23.779], [5.414, 0.358, 23.356], [4.166, 3.861, 21.772], [8.12, 9.07, 20.153], [0.288, 5.992, 19.45], [6.885, 3.859, 21.964], [4.238, 7.512, 19.641], [5.413, 7.359, 23.35], [3.529, 5.94, 16.897], [5.414, 3.86, 23.357], [8.001, 2.111, 22.249], [5.223, 9.212, 19.132], [1.109, 2.424, 16.154], [1.636, 3.862, 21.966], [8.662, 7.139, 17.751], [8.959, 5.666, 15.281], [9.413, 7.36, 21.76], [6.886, 0.36, 21.962], [0.902, 3.64, 18.853], [4.295, 2.439, 12.99], [10.104, 7.104, 16.199], [0.161, 3.861, 23.355], [4.705, 4.541, 16.361], [2.75, 5.613, 22.25], [1.305, 5.614, 23.773], [9.417, 0.365, 21.765], [5.771, 4.083, 18.146], [4.164, 7.359, 21.766], [6.558, 2.108, 23.776], [4.272, 0.343, 19.671], [0.464, 0.733, 18.578], [2.972, 2.132, 20.074], [9.175, 0.245, 19.489], [0.549, 8.764, 16.889], [3.321, 3.582, 17.834], [3.023, 0.357, 18.004], [5.244, 9.245, 12.368], [0.161, 7.361, 23.347], [8.225, 5.59, 20.069], [1.632, 7.362, 21.955], [4.116, 9.109, 23.722], [8.0, 9.11, 22.242], [7.212, 5.554, 18.03], [8.638, 4.102, 17.866], [6.884, 7.361, 21.954], [1.307, 9.108, 23.772], [9.364, 7.419, 19.685], [9.365, 9.112, 23.717], [4.114, 5.614, 23.727], [2.52, 7.516, 18.493], [6.604, 1.636, 16.972], [9.498, 3.077, 13.559], [7.227, 5.576, 14.182], [6.847, 1.553, 13.028], [5.529, 1.873, 19.582], [9.484, 6.434, 12.385], [6.524, 8.772, 16.95], [0.772, 5.637, 16.683], [10.447, 4.029, 15.281], [6.321, 5.773, 16.224], [9.805, 0.246, 15.681], [2.12, 1.742, 13.147], [3.288, 7.287, 14.825], [3.286, 5.461, 19.999]]}, "structure_after_r2SCAN": {"cell_angstrom": [10.5, 10.5, 29.0], "elements": "O O Si O O O O Si Si O O Si O O O Si O O Si Si Si O O Si O O O Si O O Si Si O O O O O Si Si O O O Si Si O O Si O O Si O O O O O O O O O Si O Si Si O O O O Si Si O O Si Hf O O O Hf Hf O O O Hf O Hf O Hf Hf O O Hf Hf O O O O Hf O O O O Hf Hf O Hf Hf O O O O O O O O O Hf Hf Hf Hf O O O O O Hf O O Hf O O O O Hf O O O Hf Hf O O O Hf O O O Tl O Lu Tl O O Tl O Lu O Tl Tl Tl O", "tags": "10001011101011000110110111110011001110110101000100010101111001010000100011221212111121222222212221121212211211221112122212211111111212221122122111111111111111", "positions_angstrom": [[9.655, 2.131, 11.023], [0.514, 7.755, 8.019], [7.578, 5.099, 6.058], [5.448, 2.96, 7.412], [9.937, 10.091, 10.999], [6.96, 9.418, 5.84], [8.648, 4.472, 11.816], [9.931, 3.346, 12.04], [2.725, 0.485, 9.513], [1.35, 4.02, 5.473], [1.514, 5.525, 13.727], [0.034, 3.964, 6.458], [1.307, 1.189, 9.872], [6.618, 7.041, 13.52], [3.249, 5.728, 5.703], [6.077, 6.374, 8.311], [7.47, 6.648, 5.484], [9.808, 6.218, 9.752], [10.23, 0.937, 10.108], [3.808, 7.034, 6.468], [5.049, 4.915, 10.752], [5.752, 4.277, 12.051], [5.039, 7.69, 5.639], [8.393, 9.624, 11.137], [1.616, 7.259, 11.793], [0.647, 7.973, 14.246], [7.948, 8.808, 9.779], [5.581, 3.512, 13.498], [6.71, 7.757, 7.744], [0.316, 5.029, 7.649], [6.802, 9.972, 9.477], [4.366, 9.115, 10.829], [4.504, 6.445, 7.842], [2.979, 3.756, 7.544], [7.328, 0.359, 10.773], [3.388, -0.078, 10.898], [0.468, 4.407, 11.288], [4.164, 3.02, 8.369], [9.776, 5.535, 11.194], [7.958, 9.026, 12.552], [4.05, 3.232, 5.221], [1.941, 6.035, 9.438], [5.555, 2.891, 5.805], [0.813, 6.829, 13.135], [9.461, 0.794, 8.652], [3.743, 1.508, 8.777], [9.966, 0.881, 7.122], [5.353, 9.346, 9.607], [0.534, 10.145, 6.809], [2.902, 4.169, 5.953], [2.411, 9.718, 8.549], [5.992, 5.981, 9.902], [6.595, 4.036, 5.293], [4.484, 4.164, 14.531], [0.008, 2.388, 6.845], [6.118, 9.622, 14.428], [6.942, 3.894, 14.387], [3.698, 5.587, 11.361], [3.525, 7.892, 10.277], [0.559, 6.25, 8.66], [9.084, 4.483, 5.892], [6.462, 8.606, 13.237], [1.488, 8.949, 7.463], [4.569, 3.777, 9.721], [8.576, 0.774, 6.312], [6.12, 1.372, 5.63], [6.996, 5.216, 7.593], [7.029, 0.372, 6.566], [2.668, 6.647, 10.742], [2.605, 8.134, 6.577], [6.599, 0.377, 8.191], [6.583, 7.89, 6.12], [2.82, 2.192, 17.805], [4.009, 9.357, 20.051], [7.662, 5.707, 23.627], [2.743, 0.459, 21.821], [5.472, 3.658, 19.501], [3.854, 9.206, 22.103], [1.183, 9.058, 19.541], [10.52, 3.958, 21.622], [6.946, 6.769, 18.852], [3.028, 5.578, 18.142], [9.451, 0.293, 17.655], [10.611, 4.091, 19.447], [5.22, 2.209, 23.591], [2.684, 9.418, 18.312], [1.268, 0.456, 23.208], [5.273, 0.46, 21.627], [10.469, 2.209, 23.582], [3.857, 2.209, 22.112], [9.104, 5.706, 22.099], [10.467, 5.712, 23.578], [7.664, 9.202, 23.627], [9.743, 2.253, 19.913], [2.411, 2.207, 23.635], [6.519, 0.454, 23.212], [5.271, 3.956, 21.628], [9.208, 9.174, 20.017], [1.324, 6.101, 19.24], [7.99, 3.955, 21.82], [5.322, 7.619, 19.481], [6.518, 7.454, 23.205], [4.491, 6.008, 16.674], [6.518, 3.955, 23.213], [9.106, 2.206, 22.105], [6.281, 9.336, 18.894], [1.902, 2.503, 16.126], [2.741, 3.957, 21.822], [9.675, 7.3, 17.629], [9.806, 5.731, 15.324], [10.518, 7.456, 21.616], [7.99, 0.456, 21.818], [1.955, 3.738, 18.763], [5.48, 1.912, 13.346], [11.061, 7.188, 16.111], [1.266, 3.957, 23.21], [5.671, 4.597, 16.231], [3.854, 5.709, 22.105], [2.41, 5.71, 23.629], [10.522, 0.461, 21.62], [6.773, 4.27, 18.043], [5.268, 7.454, 21.621], [7.663, 2.203, 23.631], [5.33, 0.455, 19.495], [1.597, 0.794, 18.537], [4.05, 2.214, 19.938], [10.311, 0.325, 19.389], [1.652, 8.779, 16.732], [4.346, 3.663, 17.699], [4.079, 0.469, 17.816], [5.204, 8.842, 12.16], [1.265, 7.456, 23.202], [9.29, 5.687, 19.928], [2.737, 7.457, 21.81], [5.22, 9.205, 23.577], [9.104, 9.206, 22.097], [8.25, 5.696, 17.79], [9.64, 4.156, 17.726], [7.988, 7.456, 21.81], [2.412, 9.204, 23.627], [10.41, 7.513, 19.557], [10.47, 9.208, 23.573], [5.219, 5.71, 23.583], [3.617, 7.591, 18.349], [7.965, 2.025, 17.14], [10.233, 3.081, 13.572], [8.097, 5.654, 14.047], [7.712, 1.118, 13.883], [6.595, 1.983, 19.386], [9.79, 6.572, 12.47], [7.586, 9.029, 16.82], [1.781, 5.7, 16.505], [11.328, 4.136, 15.164], [7.245, 5.893, 16.067], [10.898, 0.327, 15.46], [3.938, 0.353, 14.169], [3.854, 6.822, 14.412], [4.375, 5.561, 19.834]]}, "run_times": ["melt and quench of 2 cells with the learned potential PET-MAD, 64 runs (158 atoms): 1,978 to 5,809 s each on 4 vCPUs (AMD EPYC, Intel Xeon).", "r²SCAN relaxation, 126 runs (158 atoms): 113 to 1,008 s each on 16 vCPUs (AMD EPYC, Intel Xeon).", "HSE06 single point, 3 runs (158 atoms): 393 to 486 s each on 16 vCPUs (AMD EPYC)."]}